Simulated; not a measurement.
{"material": "HfGe₂ on diamond(001)", "family": "contacts to diamond", "design": {"semiconductor": "diamond", "face": "(001)", "contact": "HfGe2", "termination": null}, "name": "HfGe₂ on diamond(001)", "semiconductor": "diamond", "semiconductor_face": "(001)", "contact": "HfGe2", "contact_structure": "C49", "contact_space_group": "Cmcm", "spin": "none, so any magnetic order is left out", "terminating_element": null, "segregated_element": null, "method": "Periodic cells of alternating semiconductor and contact, each with two interfaces and its own orientation of the contact, which takes the strain. The learned potential PET-MAD chose each cell's endings and arrangement. Our DFT code then relaxed all but the semiconductor's middle in r²SCAN (PAW, 480 eV). A barrier joins r²SCAN's Fermi level to the bulk's HSE06 band edges through the electrostatic potential in that middle, with spin–orbit coupling in the valence edge. It and the interface energy are means of the cell's two interfaces. The interface energy is against the bulk semiconductor and the strained contact, whose strain energy is the learned potential's, at the chemical potentials given, which are in the middle of any range that is left free, and against the pure element for any added atoms. That with no reservoir has each cell at the potentials that favour it least, of those that the two crystals allow. A relaxation has settled once its forces are under 0.12 eV/Å and the next step promises under 0.03 eV, or once they are under 0.35 eV/Å and two steps have gained under 0.03 eV.", "check_against_measurements": {"summary": "This method failed its comparison with measurements on such contacts. Against published hole barriers of 38 contacts on bare or terminated diamond, it was 0.62 eV off (root mean square), and 0.31 eV too high on average. The difference between two contacts or terminations was 0.66 eV off, which ties with the 0.67 eV of predicting none. Compounds and interface energies are unchecked. That comparison came before terminated faces were made to keep their order, and a rerun of most of those cases was no better. The calculated gap is 5.30 eV, against a measured 5.47 (as quoted by Baumann and Nemanich, Journal of Applied Physics 83, 2072, 1998). So these values are this method's, and aren't known to be a real contact's.", "properties": {}}, "notes": ["with one cell, the barrier is that of the arrangement found, and another search could give a different one", "every interface is clean and at 0 K; the search lets the outer 3 to 4 Å of each crystal mix, which for a reactive metal can take up most or all of the contact, as that may be only 11 Å thick", "the search is short and can miss the lowest arrangement, and the barriers have no image lowering or band bending", "the k-mesh is shifted to leave out the zone's centre, so states at a band's very edge aren't sampled; a negative barrier means that the Fermi level lies in the band, and its size is rough", "VASP supplied the band edges' small steps from the k-mesh to the true extrema, and the spin–orbit shift"], "electron_barrier_eV": 4.03, "hole_barrier_eV": 1.27, "hse06_band_gap_eV": 5.3, "interface_energy_J_per_m2": 2.72, "interface_energy_with_no_reservoir_J_per_m2": 3.33, "values_are": "means over the cells", "cells_without_a_result": 0, "barrier_standard_error_eV": 0.14, "barrier_standard_error_is": "from the 0.14 eV by which such a contact's cells usually scatter", "chemical_potentials_against_the_elements_eV": {"C": 0.0, "Hf": -0.72, "Ge": -0.36}, "cells": [{"contact_face": "(010)", "contact_strains_percent": [0.8, -0.3], "area_angstrom2": 57.1, "formula": "C207Ge24Hf18", "electron_barrier_eV": 4.03, "hole_barrier_eV": 1.27, "interface_energy_J_per_m2": 2.72, "k_mesh": [4, 4, 1], "largest_force_eV_per_angstrom": 0.24, "relaxation_settled": true, "thickest_mixed_layer_angstrom": 0.0, "contact_atoms": 42, "contact_atoms_over_3.6_angstrom_from_the_semiconductors": 28, "structure_from_the_learned_potential": {"lattice_angstrom": [[7.553, 0.0, 0.0], [0.0, 7.553, 0.0], [-0.625, -1.26, 34.081]], "species": ["Ge", "Ge", "Ge", "Ge", "Ge", "Ge", "Ge", "Ge", "Hf", "Hf", "Hf", "Hf", "Hf", "C", "C", "C", "C", "C", "C", "C", "C", "C", "C", "C", "C", "C", "C", "C", "C", "C", "C", "C", "C", "C", "C", "C", "C", "C", "C", "C", "C", "C", "C", "C", "C", "C", "C", "C", "C", "C", "C", "C", "C", "C", "C", "C", "C", "C", "C", "C", "C", "C", "C", "C", "C", "C", "C", "C", "C", "C", "C", "C", "C", "C", "C", "C", "C", "C", "C", "C", "C", "C", "C", "C", "C", "C", "C", "C", "C", "C", "C", "C", "C", "C", "C", "C", "C", "C", "C", "C", "C", "C", "C", "C", "C", "C", "C", "C", "C", "C", "C", "C", "C", "C", "C", "C", "C", "C", "C", "C", "C", "C", "C", "C", "C", "C", "C", "C", "C", "C", "C", "C", "C", "C", "C", "C", "C", "C", "C", "C", "C", "C", "C", "C", "C", "C", "C", "C", "C", "C", "C", "C", "C", "C", "C", "C", "C", "C", "C", "C", "C", "C", "C", "C", "C", "C", "C", "C", "C", "C", "C", "C", "C", "C", "C", "C", "C", "C", "C", "C", "C", "C", "C", "C", "C", "C", "C", "C", "C", "C", "C", "C", "C", "C", "C", "C", "C", "C", "C", "C", "C", "C", "C", "C", "C", "C", "C", "C", "C", "C", "C", "C", "C", "C", "C", "C", "C", "C", "C", "C", "Hf", "Hf", "Hf", "Hf", "Hf", "Ge", "Ge", "Ge", "Ge", "Ge", "Ge", "Ge", "Ge", "Hf", "Hf", "Hf", "Hf", "Ge", "Ge", "Ge", "Ge", "Ge", "Ge", "Ge", "Ge", "Hf", "Hf", "Hf", "Hf"], "cartesian_positions_angstrom": [[7.558, 4.445, -13.402], [0.004, 0.6, -13.402], [1.855, 6.3, -13.378], [5.709, 6.297, -13.373], [5.824, 2.521, -13.201], [1.736, 2.521, -13.201], [3.783, 0.471, -13.161], [3.78, 4.57, -13.162], [3.78, 2.522, -11.452], [1.508, 4.73, -11.093], [6.048, 0.317, -11.091], [6.052, 4.726, -11.09], [1.506, 0.317, -11.091], [7.555, 6.297, -9.993], [5.052, 6.298, -9.885], [2.51, 6.296, -9.889], [-0.0, 1.704, -9.776], [0.004, 3.34, -9.775], [4.999, 1.707, -9.663], [2.555, 3.337, -9.666], [5.002, 3.338, -9.664], [2.554, 1.711, -9.664], [3.78, 6.302, -9.065], [6.295, 6.292, -9.016], [1.264, 6.296, -9.022], [1.252, 3.684, -8.886], [6.306, 3.674, -8.886], [1.248, 1.361, -8.888], [6.304, 1.355, -8.886], [3.776, 3.68, -8.824], [3.775, 1.361, -8.826], [3.78, 5.024, -8.076], [1.25, 5.018, -8.054], [3.779, 0.022, -8.073], [6.305, 0.022, -8.055], [1.247, 0.025, -8.059], [6.301, 5.01, -8.055], [6.302, 2.515, -7.902], [1.249, 2.523, -7.903], [3.782, 2.517, -7.851], [5.035, 5.038, -7.158], [2.52, 5.035, -7.165], [2.517, 0.009, -7.166], [-0.003, 5.025, -7.159], [5.038, 7.547, -7.156], [0.0, 0.007, -7.155], [0.0, 2.521, -7.051], [2.511, 2.519, -7.043], [5.045, 2.522, -7.033], [2.505, 6.301, -6.27], [5.038, 6.291, -6.252], [0.01, 6.294, -6.262], [5.043, 3.797, -6.206], [2.518, 1.248, -6.21], [7.556, 3.791, -6.209], [2.509, 3.795, -6.213], [7.552, 1.249, -6.214], [5.04, 1.245, -6.211], [6.305, 6.296, -5.36], [1.261, 6.299, -5.349], [3.761, 6.298, -5.364], [1.258, 1.246, -5.335], [6.297, 1.247, -5.33], [3.779, 1.245, -5.329], [1.258, 3.792, -5.325], [3.774, 3.794, -5.333], [6.298, 3.791, -5.326], [6.295, 2.519, -4.444], [3.777, 7.551, -4.453], [1.259, 7.556, -4.448], [3.775, 5.045, -4.453], [6.296, 7.551, -4.448], [6.294, 5.039, -4.45], [1.26, 5.04, -4.448], [1.26, 2.518, -4.449], [3.776, 2.517, -4.449], [0.0, 0.0, -3.561], [0.0, 2.518, -3.561], [0.0, 5.036, -3.561], [2.518, 0.0, -3.561], [2.518, 2.518, -3.561], [2.518, 5.036, -3.561], [5.036, 0.0, -3.561], [5.036, 2.518, -3.561], [5.036, 5.036, -3.561], [0.0, 1.259, -2.67], [0.0, 3.777, -2.67], [0.0, 6.294, -2.67], [2.518, 1.259, -2.67], [2.518, 3.777, -2.67], [2.518, 6.294, -2.67], [5.036, 1.259, -2.67], [5.036, 3.777, -2.67], [5.036, 6.294, -2.67], [1.259, 6.294, -1.78], [1.259, 1.259, -1.78], [1.259, 3.777, -1.78], [3.777, 6.294, -1.78], [3.777, 1.259, -1.78], [3.777, 3.777, -1.78], [6.294, 6.294, -1.78], [6.294, 1.259, -1.78], [6.294, 3.777, -1.78], [1.259, 7.553, -0.89], [1.259, 2.518, -0.89], [1.259, 5.036, -0.89], [3.777, 7.553, -0.89], [3.777, 2.518, -0.89], [3.777, 5.036, -0.89], [6.294, 7.553, -0.89], [6.294, 2.518, -0.89], [6.294, 5.036, -0.89], [2.518, 5.036, 0.0], [2.518, 0.0, 0.0], [2.518, 2.518, 0.0], [5.036, 5.036, 0.0], [5.036, 0.0, 0.0], [5.036, 2.518, 0.0], [7.553, 5.036, 0.0], [7.553, 0.0, 0.0], [7.553, 2.518, 0.0], [2.518, 6.294, 0.89], [2.518, 1.259, 0.89], [2.518, 3.777, 0.89], [5.036, 6.294, 0.89], [5.036, 1.259, 0.89], [5.036, 3.777, 0.89], [7.553, 6.294, 0.89], [7.553, 1.259, 0.89], [7.553, 3.777, 0.89], [3.777, 3.777, 1.78], [3.777, 6.294, 1.78], [3.777, 1.259, 1.78], [6.294, 3.777, 1.78], [6.294, 6.294, 1.78], [6.294, 1.259, 1.78], [1.259, 3.777, 1.78], [1.259, 6.294, 1.78], [1.259, 1.259, 1.78], [3.777, 5.036, 2.67], [3.777, 7.553, 2.67], [3.777, 2.518, 2.67], [6.294, 5.036, 2.67], [6.294, 7.553, 2.67], [6.294, 2.518, 2.67], [1.259, 5.036, 2.67], [1.259, 7.553, 2.67], [1.259, 2.518, 2.67], [5.036, 2.518, 3.561], [5.036, 5.036, 3.561], [5.036, 0.0, 3.561], [7.553, 2.518, 3.561], [7.553, 5.036, 3.561], [7.553, 0.0, 3.561], [2.518, 2.518, 3.561], [2.518, 5.036, 3.561], [2.518, 0.0, 3.561], [5.031, 3.777, 4.446], [5.04, 6.294, 4.448], [2.509, 6.295, 4.446], [2.515, 3.775, 4.447], [0.004, 6.296, 4.448], [5.031, 1.259, 4.447], [0.011, 1.259, 4.452], [0.006, 3.775, 4.449], [2.507, 1.261, 4.452], [6.313, 6.294, 5.33], [6.308, 3.774, 5.325], [6.311, 1.262, 5.325], [3.757, 1.255, 5.33], [3.761, 3.779, 5.328], [3.76, 6.296, 5.321], [1.256, 6.29, 5.359], [1.26, 3.78, 5.356], [1.258, 1.26, 5.369], [6.305, 5.032, 6.203], [6.311, 2.521, 6.212], [6.306, 7.552, 6.208], [3.761, -0.008, 6.209], [3.764, 5.041, 6.205], [3.759, 2.521, 6.206], [1.257, 5.035, 6.266], [1.256, 2.527, 6.264], [1.26, 7.546, 6.266], [5.032, 2.526, 7.033], [5.035, 7.546, 7.038], [5.036, 5.035, 7.046], [2.53, 5.034, 7.156], [7.536, 5.04, 7.156], [7.547, 7.549, 7.16], [2.522, 7.555, 7.163], [2.518, 2.518, 7.161], [0.001, 2.518, 7.164], [5.035, 1.262, 7.85], [5.035, 3.787, 7.9], [5.032, 6.287, 7.898], [2.54, 3.788, 8.057], [7.53, 3.792, 8.053], [7.529, 6.284, 8.059], [2.541, 6.284, 8.055], [2.537, 1.262, 8.073], [7.533, 1.256, 8.07], [6.196, 1.26, 8.829], [3.874, 1.262, 8.826], [6.196, 3.786, 8.886], [6.192, 6.285, 8.884], [3.876, 3.788, 8.886], [3.875, 6.285, 8.886], [1.257, 3.775, 9.016], [1.258, 6.299, 9.017], [1.254, 1.261, 9.058], [5.847, 2.485, 9.667], [5.849, 0.035, 9.665], [4.222, 2.484, 9.664], [4.219, 0.036, 9.665], [5.852, 5.036, 9.776], [4.215, 5.036, 9.776], [1.256, 7.545, 9.885], [1.257, 2.529, 9.886], [1.258, 5.036, 9.994], [7.244, 3.526, 11.091], [2.825, 6.542, 11.09], [7.242, 6.543, 11.092], [2.829, 3.524, 11.091], [5.035, 1.255, 11.454], [2.981, 1.262, 13.145], [7.084, 1.262, 13.155], [5.034, 3.302, 13.208], [5.034, 6.768, 13.208], [1.256, 3.187, 13.37], [1.254, 6.887, 13.369], [6.959, 5.036, 13.4], [3.112, 5.037, 13.395], [5.033, 5.034, 15.445], [5.042, 1.257, 15.226], [1.267, 5.032, 15.567], [1.255, 1.257, 15.405], [3.176, 3.098, 16.145], [3.175, 6.969, 16.144], [6.901, 3.107, 16.171], [6.901, 6.961, 16.17], [5.012, 3.106, 17.929], [5.012, 6.969, 17.927], [1.296, 3.114, 17.911], [1.297, 6.962, 17.908], [3.149, 1.26, 18.855], [3.156, 5.037, 18.658], [6.938, 1.26, 18.646], [6.923, 5.037, 18.513]]}, "structure_relaxed_in_r2scan": {"lattice_angstrom": [[7.553, 0.0, 0.0], [0.0, 7.553, 0.0], [-0.619, -1.257, 34.17]], "species": ["Ge", "Ge", "Ge", "Ge", "Ge", "Ge", "Ge", "Ge", "Hf", "Hf", "Hf", "Hf", "Hf", "C", "C", "C", "C", "C", "C", "C", "C", "C", "C", "C", "C", "C", "C", "C", "C", "C", "C", "C", "C", "C", "C", "C", "C", "C", "C", "C", "C", "C", "C", "C", "C", "C", "C", "C", "C", "C", "C", "C", "C", "C", "C", "C", "C", "C", "C", "C", "C", "C", "C", "C", "C", "C", "C", "C", "C", "C", "C", "C", "C", "C", "C", "C", "C", "C", "C", "C", "C", "C", "C", "C", "C", "C", "C", "C", "C", "C", "C", "C", "C", "C", "C", "C", "C", "C", "C", "C", "C", "C", "C", "C", "C", "C", "C", "C", "C", "C", "C", "C", "C", "C", "C", "C", "C", "C", "C", "C", "C", "C", "C", "C", "C", "C", "C", "C", "C", "C", "C", "C", "C", "C", "C", "C", "C", "C", "C", "C", "C", "C", "C", "C", "C", "C", "C", "C", "C", "C", "C", "C", "C", "C", "C", "C", "C", "C", "C", "C", "C", "C", "C", "C", "C", "C", "C", "C", "C", "C", "C", "C", "C", "C", "C", "C", "C", "C", "C", "C", "C", "C", "C", "C", "C", "C", "C", "C", "C", "C", "C", "C", "C", "C", "C", "C", "C", "C", "C", "C", "C", "C", "C", "C", "C", "C", "C", "C", "C", "C", "C", "C", "C", "C", "C", "C", "C", "C", "C", "C", "Hf", "Hf", "Hf", "Hf", "Hf", "Ge", "Ge", "Ge", "Ge", "Ge", "Ge", "Ge", "Ge", "Hf", "Hf", "Hf", "Hf", "Ge", "Ge", "Ge", "Ge", "Ge", "Ge", "Ge", "Ge", "Hf", "Hf", "Hf", "Hf"], "cartesian_positions_angstrom": [[7.553, 4.443, -13.447], [-0.0, 0.59, -13.447], [1.852, 6.294, -13.408], [5.705, 6.293, -13.406], [5.809, 2.517, -13.253], [1.746, 2.517, -13.261], [3.783, 0.493, -13.233], [3.783, 4.541, -13.233], [3.776, 2.517, -11.454], [1.526, 4.698, -11.117], [6.027, 0.335, -11.114], [6.027, 4.698, -11.114], [1.526, 0.336, -11.117], [7.553, 6.293, -9.973], [5.062, 6.293, -9.902], [2.492, 6.293, -9.903], [-0.0, 1.69, -9.774], [-0.0, 3.343, -9.774], [5.003, 1.707, -9.67], [2.55, 3.327, -9.671], [5.001, 3.327, -9.67], [2.55, 1.708, -9.67], [3.777, 6.294, -9.075], [6.305, 6.292, -9.005], [1.249, 6.292, -9.006], [1.249, 3.677, -8.882], [6.303, 3.677, -8.882], [1.248, 1.356, -8.882], [6.304, 1.354, -8.881], [3.776, 3.685, -8.838], [3.776, 1.352, -8.838], [3.772, 5.027, -8.09], [1.246, 5.017, -8.066], [3.774, 0.01, -8.092], [6.309, 0.015, -8.065], [1.247, 0.015, -8.069], [6.31, 5.016, -8.065], [6.304, 2.516, -7.9], [1.251, 2.517, -7.899], [3.776, 2.518, -7.865], [5.035, 5.031, -7.176], [2.514, 5.037, -7.17], [2.516, 0.002, -7.173], [0.002, 5.024, -7.152], [5.034, 7.556, -7.175], [0.003, 0.015, -7.154], [0.0, 2.517, -7.048], [2.512, 2.514, -7.041], [5.041, 2.519, -7.044], [2.517, 6.297, -6.27], [5.038, 6.293, -6.28], [-0.003, 6.297, -6.265], [5.038, 3.794, -6.217], [2.516, 1.239, -6.213], [7.555, 3.788, -6.207], [2.514, 3.793, -6.22], [7.55, 1.248, -6.205], [5.041, 1.242, -6.219], [6.291, 6.293, -5.363], [1.257, 6.295, -5.364], [3.78, 6.294, -5.37], [1.259, 1.243, -5.33], [6.291, 1.245, -5.326], [3.781, 1.242, -5.334], [1.262, 3.791, -5.329], [3.776, 3.792, -5.336], [6.293, 3.789, -5.331], [6.294, 2.519, -4.445], [3.776, 7.546, -4.454], [1.259, 7.547, -4.451], [3.776, 5.042, -4.455], [6.294, 7.546, -4.451], [6.294, 5.038, -4.451], [1.259, 5.042, -4.452], [1.259, 2.517, -4.448], [3.777, 2.517, -4.451], [0.0, 0.0, -3.561], [0.0, 2.518, -3.561], [0.0, 5.036, -3.561], [2.518, 0.0, -3.561], [2.518, 2.518, -3.561], [2.518, 5.036, -3.561], [5.036, 0.0, -3.561], [5.036, 2.518, -3.561], [5.036, 5.036, -3.561], [0.0, 1.259, -2.67], [0.0, 3.777, -2.67], [0.0, 6.294, -2.67], [2.518, 1.259, -2.67], [2.518, 3.777, -2.67], [2.518, 6.294, -2.67], [5.036, 1.259, -2.67], [5.036, 3.777, -2.67], [5.036, 6.294, -2.67], [1.259, 6.294, -1.78], [1.259, 1.259, -1.78], [1.259, 3.777, -1.78], [3.777, 6.294, -1.78], [3.777, 1.259, -1.78], [3.777, 3.777, -1.78], [6.294, 6.294, -1.78], [6.294, 1.259, -1.78], [6.294, 3.777, -1.78], [1.259, 7.553, -0.89], [1.259, 2.518, -0.89], [1.259, 5.036, -0.89], [3.777, 7.553, -0.89], [3.777, 2.518, -0.89], [3.777, 5.036, -0.89], [6.294, 7.553, -0.89], [6.294, 2.518, -0.89], [6.294, 5.036, -0.89], [2.518, 5.036, 0.0], [2.518, 0.0, 0.0], [2.518, 2.518, 0.0], [5.036, 5.036, 0.0], [5.036, 0.0, 0.0], [5.036, 2.518, 0.0], [7.553, 5.036, 0.0], [7.553, 0.0, 0.0], [7.553, 2.518, 0.0], [2.518, 6.294, 0.89], [2.518, 1.259, 0.89], [2.518, 3.777, 0.89], [5.036, 6.294, 0.89], [5.036, 1.259, 0.89], [5.036, 3.777, 0.89], [7.553, 6.294, 0.89], [7.553, 1.259, 0.89], [7.553, 3.777, 0.89], [3.777, 3.777, 1.78], [3.777, 6.294, 1.78], [3.777, 1.259, 1.78], [6.294, 3.777, 1.78], [6.294, 6.294, 1.78], [6.294, 1.259, 1.78], [1.259, 3.777, 1.78], [1.259, 6.294, 1.78], [1.259, 1.259, 1.78], [3.777, 5.036, 2.67], [3.777, 7.553, 2.67], [3.777, 2.518, 2.67], [6.294, 5.036, 2.67], [6.294, 7.553, 2.67], [6.294, 2.518, 2.67], [1.259, 5.036, 2.67], [1.259, 7.553, 2.67], [1.259, 2.518, 2.67], [5.036, 2.518, 3.561], [5.036, 5.036, 3.561], [5.036, 0.0, 3.561], [7.553, 2.518, 3.561], [7.553, 5.036, 3.561], [7.553, 0.0, 3.561], [2.518, 2.518, 3.561], [2.518, 5.036, 3.561], [2.518, 0.0, 3.561], [5.034, 3.776, 4.446], [5.037, 6.295, 4.446], [2.51, 6.294, 4.451], [2.512, 3.776, 4.451], [0.005, 6.294, 4.451], [5.034, 1.259, 4.45], [0.005, 1.259, 4.455], [0.009, 3.777, 4.451], [2.514, 1.259, 4.455], [6.309, 6.294, 5.33], [6.309, 3.774, 5.326], [6.308, 1.261, 5.335], [3.763, 1.256, 5.338], [3.762, 3.779, 5.33], [3.762, 6.295, 5.326], [1.257, 6.299, 5.364], [1.261, 3.773, 5.366], [1.26, 1.258, 5.367], [6.309, 5.033, 6.206], [6.311, 2.523, 6.218], [6.312, 7.55, 6.215], [3.759, -0.008, 6.218], [3.764, 5.038, 6.21], [3.758, 2.522, 6.214], [1.256, 5.036, 6.262], [1.261, 2.516, 6.276], [1.258, 7.555, 6.277], [5.034, 2.521, 7.041], [5.036, 7.549, 7.042], [5.038, 5.036, 7.046], [2.526, 5.034, 7.153], [7.541, 5.037, 7.156], [7.548, 7.552, 7.174], [2.52, 7.554, 7.175], [2.522, 2.519, 7.174], [-0.001, 2.518, 7.172], [5.036, 1.259, 7.866], [5.036, 3.785, 7.897], [5.035, 6.286, 7.898], [2.535, 3.79, 8.067], [7.536, 3.79, 8.065], [7.537, 6.282, 8.068], [2.536, 6.28, 8.065], [2.525, 1.26, 8.092], [7.544, 1.259, 8.09], [6.203, 1.258, 8.839], [3.868, 1.26, 8.838], [6.196, 3.787, 8.881], [6.196, 6.284, 8.88], [3.876, 3.786, 8.88], [3.875, 6.285, 8.881], [1.258, 3.787, 9.005], [1.26, 6.285, 9.005], [1.257, 1.26, 9.076], [5.846, 2.485, 9.67], [5.845, 0.032, 9.67], [4.227, 2.485, 9.67], [4.226, 0.033, 9.669], [5.861, 5.036, 9.774], [4.209, 5.035, 9.772], [1.258, 7.527, 9.902], [1.258, 2.545, 9.902], [1.258, 5.036, 9.972], [7.215, 3.51, 11.116], [2.855, 6.562, 11.113], [7.215, 6.561, 11.116], [2.855, 3.509, 11.113], [5.036, 1.259, 11.456], [3.013, 1.259, 13.225], [7.056, 1.259, 13.234], [5.025, 3.288, 13.265], [5.026, 6.783, 13.265], [1.26, 3.181, 13.401], [1.26, 6.89, 13.401], [6.962, 5.036, 13.448], [3.104, 5.036, 13.444], [5.032, 5.036, 15.516], [5.044, 1.259, 15.318], [1.281, 5.036, 15.618], [1.265, 1.259, 15.473], [3.172, 3.106, 16.181], [3.172, 6.965, 16.181], [6.907, 3.114, 16.206], [6.907, 6.957, 16.206], [5.016, 3.106, 17.972], [5.016, 6.966, 17.972], [1.295, 3.113, 17.963], [1.295, 6.959, 17.963], [3.153, 1.259, 18.864], [3.159, 5.036, 18.683], [6.931, 1.259, 18.662], [6.914, 5.036, 18.545]]}}], "notes_on_the_results": {"notes": ["the search could add or remove atoms at the chemical potentials given, as if from a reservoir, and the interface energy includes what that gained; had the two crystals been their only source, with pure elements left over, the same cells would give 3.33 J/m², or less if those elements reacted in turn"]}, "run_times": ["structure search with the learned potential PET-MAD, 3 runs (92 to 249 atoms): 1,010 to 2,314 s each on 16 vCPUs (AMD EPYC).", "r²SCAN relaxation in our DFT code (249 atoms): 566 s on 16 vCPUs (AMD EPYC).", "r²SCAN single point in our DFT code (249 atoms): 1,063 s on 16 vCPUs (AMD EPYC)."]}